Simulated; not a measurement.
{"formula": "C6H18Cl2N2O4", "space_group": "P1", "property": "band gap", "method": {"name": "HSE06, without phonons or spin–orbit coupling, but for the values that name the coupling", "program": "dft", "known_error": "In our tests on crystals of molecules or rare-gas atoms, HSE06's gap was 2 to 4.6 eV narrower than our G₀W₀'s and 3.8 narrower than one measured band gap, though 0.3 above one edge of absorption."}, "notes": ["Coordinates of k are in the reciprocal axes of the conventional cell."], "values": {"band_gap_eV": 6.51, "gap_type": "indirect, but nearly direct", "valence_top_at": "zone-boundary point k = (0.5, 0.5, 0.5)", "conduction_bottom_at": "zone-boundary point k = (0.5, 0.5, 0)", "least_direct_gap_eV": 6.54, "least_direct_gap_at": "zone-boundary point k = (0.5, 0.5, 0)", "band_gap_with_spin_orbit_eV": 6.5}, "structure": {"cell": {"a": 5.407, "b": 7.357, "c": 7.958, "alpha": 79.45, "beta": 72.36, "gamma": 69.53}, "sites": [["C", "1a", 0, 0, 0], ["C", "1a", 0.0113, 0.1223, 0.8224], ["C", "1a", 0.286, 0.9007, 0.0244], ["C", "1a", 0.4772, 0.488, 0.5917], ["C", "1a", 0.7304, 0.237, 0.7924], ["C", "1a", 0.7551, 0.3714, 0.6228], ["H", "1a", 0.1219, 0.2241, 0.8152], ["H", "1a", 0.1298, 0.023, 0.7193], ["H", "1a", 0.2077, 0.3286, 0.3372], ["H", "1a", 0.2442, 0.4592, 0.1665], ["H", "1a", 0.3138, 0.7115, 0.4177], ["H", "1a", 0.346, 0.5714, 0.7039], ["H", "1a", 0.377, 0.3924, 0.5693], ["H", "1a", 0.6123, 0.6957, 0.9419], ["H", "1a", 0.6029, 0.3282, 0.9008], ["H", "1a", 0.608, 0.7181, 0.4438], ["H", "1a", 0.6123, 0.5579, 0.3181], ["H", "1a", 0.6245, 0.1367, 0.786], ["H", "1a", 0.6377, 0.1889, 0.1576], ["H", "1a", 0.8571, 0.4731, 0.632], ["H", "1a", 0.8565, 0.0361, 0.2687], ["H", "1a", 0.9049, 0.1351, 0.4918], ["H", "1a", 0.9202, 0.2337, 0.142], ["H", "1a", 0.9045, 0.8888, 0.0085], ["O", "1a", 0.3421, 0.3862, 0.2549], ["O", "1a", 0.3697, 0.9481, 0.1303], ["O", "1a", 0.4289, 0.7628, 0.9165], ["O", "1a", 0.9234, 0.266, 0.4721], ["N", "1a", 0.5058, 0.6275, 0.4316], ["N", "1a", 0.8438, 0.121, 0.1501], ["Cl", "1a", 0.8629, 0.8566, 0.5078], ["Cl", "1a", 0.9368, 0.5317, 0.0228]], "relaxed_in": "r²SCAN+rVV10", "starting_structure": "a measured one from the Crystallography Open Database"}, "ground_state": {"method": "r²SCAN+rVV10", "program": "dft", "energy_above_hull_meV_per_atom": 107, "band_gap_eV": 5.4, "magnetic_order": "none"}, "notes_on_the_results": {"notes": ["The gap with spin–orbit coupling is HSE06's, less the 0.01 eV that the coupling takes from the gap in r²SCAN on this structure."]}, "run_times": {"this_property": ["HSE06 single point with band energies (32 atoms, 18 k-points, bands at 8 k-points): 32 s on 16 vCPUs (AMD EPYC).", "r²SCAN single point, 2 runs (32 atoms): 9 s (45 k-points) and 13 s (144 k-points) on 16 vCPUs (AMD EPYC).", "r²SCAN single point with band energies, 3 runs (32 atoms, 45 k-points): from 10 s (bands at 30 k-points) to 16 s (bands at 148 k-points) on 16 vCPUs (AMD EPYC), summing to 39 s.", "r²SCAN+SOC single point with band energies (32 atoms, 45 k-points, with a search for the band edges over many further k-points): 61 s on 16 vCPUs (AMD EPYC).", "Together these used 41 vCPU-minutes.", "Of these, the runs added for a study of the band edges with spin–orbit coupling (methods run: r²SCAN, r²SCAN+SOC) used 33 vCPU-minutes.", "A calculation may also rest on runs that weren't added for it."]}}